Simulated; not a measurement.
{"formula": "ZnCoF4", "space_group": "C2/c", "property": "band gap and magnetic moments under pressure", "method": {"name": "r²SCAN+U (U = 2.3 eV on Co), from cells of slightly less and more volume with the shape and atoms relaxed, at 0 K", "program": "dft", "known_error": "In our tests of r²SCAN on nine mostly stiff crystals without moments, the gap's dE/d ln V was on average 1.0 eV from the measured one and its dE/dP 7 meV per GPa, though a soft crystal's error per GPa can be many times that, and those tests say nothing of a magnet's slopes."}, "notes": ["The remaining notes are on the crystal's structure and ground state.", "In our tests on five chlorides and bromides, the gap in r²SCAN with a U was up to 1.5 eV too narrow. We have tested no fluoride, whose gap may be several eV too narrow.", "r²SCAN+U can choose the wrong magnetic order, or give one to a crystal that really has none."], "caution": "The crystal's structure or ground state is in some doubt; see the notes after the results.", "values": {"gap_slope_with_pressure_meV_per_GPa": null, "gap_slope_with_log_volume_eV": null, "least_direct_gap_slope_with_log_volume_eV": null, "log_moment_slope_with_log_volume": null, "hydrostatic_bulk_modulus_GPa": null}, "structure": {"cell": {"a": 10.962, "b": 5.178, "c": 5.006, "beta": 112.91}, "sites": [["Zn", "4e", 0, 0.2149, 0.25], ["Co", "4c", 0.25, 0.25, 0], ["F", "8f", 0.1134, 0.0735, 0.6562], ["F", "8f", 0.1383, 0.4285, 0.2032]], "relaxed_in": "r²SCAN+U (U = 2.3 eV on Co)", "starting_structure": "a calculated one from the Alexandria database"}, "ground_state": {"method": "r²SCAN+U", "program": "dft", "energy_above_hull_meV_per_atom": 68, "band_gap_eV": 3.93, "magnetic_order": "antiferromagnetic"}, "notes_on_the_results": {"notes": ["Under pressure the stress doesn't follow the strain smoothly, as happens near a transition, so the numbers that follow may be far off, and don't count as results. With 2% less and more volume (steps of 0.02 in ln V), and the shape and atoms relaxed, in the same magnetic order, the pressure changes by +0.63 and −1.32 GPa, which is a bulk modulus of 48.8 GPa. Each 1% of volume changes a by 0.28%, b by 0.57% and c by 0.14%, and the angles too. The r²SCAN+U gap changes by +72 meV when squeezed and by −58 meV when stretched. Those make no single slope. The squeezed side alone gives a dE/d ln V of −3.59 eV and the stretched side −2.88, and neither counts as a result. The least direct gap changes by +148 meV when squeezed and by −104 meV when stretched. Those make no single slope. The squeezed side alone gives a dE/d ln V of −7.42 eV and the stretched side −5.22, and neither counts as a result. The integral of the spin density's size, which is 0.49 μB per atom, changes by −0.03% when squeezed and by +0.07% when stretched, so d ln m/d ln V is 0.02.", "The remaining notes are on the crystal's structure and ground state.", "The crystal's relaxation moved far from the starting structure.", "Another structure of this formula, one from Alexandria in space group P2_1/c, lies 68 meV per atom below the crystal."]}, "run_times": {"this_property": ["r²SCAN+U relaxation in a fixed cell, 9 runs (24 atoms, 144 k-points, spin-polarised): from 19 s (3 steps) to 90 s (4 steps) on 16 vCPUs, summing to 7.5 min.", "r²SCAN+U single point with band energies, 3 runs (24 atoms, 144 k-points, spin-polarised): from 14 s (bands at 59 k-points) to 28 s (bands at 42 k-points) on 16 vCPUs, summing to 69 s.", "Together these used 2.3 vCPU-hours."]}}